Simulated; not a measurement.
{"formula": "GdB6", "space_group": "Pm-3m", "property": "relaxed structure and ground state", "method": {"name": "r²SCAN+rVV10", "program": "dft", "in_general": "The crystal is relaxed with density functional theory in a plane-wave PAW code, using r²SCAN+rVV10, with spin. That is r²SCAN, a meta-GGA functional, with the nonlocal rVV10 term for dispersion forces. DFT starts from a learned potential's guess (PET-MAD or PET-OMat) where that lies near the starting structure, and from the starting structure too where the guess goes far. A few collinear magnetic orders are tried wherever a moment survives, and the relaxation keeps the starting symmetry unless such an order lowers it. All this is at 0 K, for perfectly ordered crystals, without zero-point energy, spin–orbit coupling or a Hubbard U."}, "structure": {"cell": {"a": 4.094}, "sites": [["Gd", "1a", 0, 0, 0], ["B", "6f", 0.1989, 0.5, 0.5]], "relaxed_in": "r²SCAN+rVV10", "starting_structure": "a measured one from the Crystallography Open Database", "before_relaxation": {"space_group": "Pm-3m", "cell": {"a": 4.112}, "sites": [["Gd", "1a", 0, 0, 0], ["B", "6f", 0.207, 0.5, 0.5]]}}, "values": {"volume_Å3_per_atom": 9.8, "density_g_per_cm3": 5.38, "formation_energy_eV_per_atom": -0.499, "cohesive_energy_eV_per_atom": 6.51, "band_gap_eV": 0.0, "magnetic_order": "antiferromagnetic", "net_spin_moment_μB_per_formula_unit": 0.0, "largest_atomic_spin_moment_μB": 6.97}, "measured": ["Measured at an unlisted temperature: a = 4.112 Å (Comptes Rendus Hebdomadaires des Seances de l'Academie des Sciences 234, 2621, 1952; COD 1009053). The relaxed volume is 1.3% smaller. In the measured cell, the relaxed fractional coordinates put every atom within 0.04 Å of its measured place."], "notes_on_the_results": {"notes": ["Relaxed GdB₆: space group Pm-3m, 7 atoms in the primitive cell, 9.80 Å³ per atom, 5.38 g/cm³", "Neighbours: Gd has 24 B at 3.01 Å. B has 5 B (1 at 1.63 and 4 at 1.74 Å) and 4 Gd at 3.01 Å.", "Formation energy: −0.499 eV per atom, from ferromagnetic hcp Gd (space group P6_3/mmc) and α-rhombohedral B (space group R-3m).", "Magnetism: antiferromagnetic, with no net moment. Spins are opposed in 2/3 of the Gd–Gd pairs at 4.09 Å and in 2/3 at 5.79 Å. The spins form alternating (110) layers, 2.9 Å apart. The moments within atomic spheres, whose radii are about 0.4 of each atom's shortest bond and so grow with it, are Gd ±6.97 μB.", "This is the lowest state found from four collinear starts. On the structure relaxed from parallel spins, rougher runs with fewer k-points give the states these energies in meV per Gd, by the share of Gd–Gd pairs that are opposed: this order (2/3 at 4.09 Å), −15.5; all at 4.09 Å, −0.7; parallel, 0; 1/3 at 4.09 Å, +1.8. With the full k-points, and relaxed only where that promised a gain, this state lies 14.7 meV per Gd below parallel spins. This order promised next to none, so its structure is the one to which the parallel start relaxed.", "Band gap (r²SCAN+rVV10): none, so it is a metal. The density of states at the Fermi level, averaged over about 0.1 eV, is 0.15 per eV per atom."]}, "run_times": {"this_calculation": ["r²SCAN+rVV10 single point, 7 runs (spin-polarised): from 6 s (7 atoms, 128 k-points) to 10 s (7 atoms, 1,372 k-points) on 4 vCPUs (Intel Xeon), summing to 57 s.", "r²SCAN+rVV10 single point (14 atoms, 686 k-points, spin-polarised): 5 s on 16 vCPUs (AMD EPYC).", "r²SCAN+rVV10 relaxation (7 atoms, 9×9×9 k-mesh, spin-polarised, 6 steps): 14 s on 16 vCPUs (Intel Xeon).", "r²SCAN+rVV10 single point with band energies (14 atoms, 686 k-points, bands at 163 k-points, spin-polarised): 9 s on 16 vCPUs (AMD EPYC).", "Together these used 11 vCPU-minutes."]}}